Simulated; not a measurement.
{"formula": "HoAsO4", "space_group": "I4_1/amd", "property": "point defect", "of": {"defect": "Si on As's site"}, "method": {"name": "r²SCAN supercell at one k-point, searched from several starting structures in PBEsol, corrected for its size, and set against HSE06's band edges", "program": "VASP 6.6.1, with our DFT code for the band edges and the permittivity, and pydefect 0.10.1 for the correction", "known_error": "Twenty-four acceptors' levels were 0.26 eV from measured ones on average, and mostly too deep, and localised holes were up to 0.8 eV too deep; formation energies were 0.5 eV off for Schottky and Frenkel pairs, nearly all in halides, and a like calculation of neutral oxygen vacancies was 0.8 eV off."}, "notes": ["Charges from +1 to −1 were calculated, in a supercell of 72 atoms whose images lie 9.9 Å apart. There, at one mean-value k-point, away from Γ, VASP relaxed eight defect structures with PBEsol, and then, with r²SCAN, the best at each charge that the defect held. A relaxation stops, often at its first step in the second functional, once it is predicted to gain under 4 meV more in the first or 8 meV in the second, and that gain is counted. One that runs out of steps may have up to 50 meV left. The size correction (after Kumagai and Oba) uses a static permittivity of 8.8 to 10.1 by axis.", "Aligned by the mean electrostatic potential, HSE06's valence-band top lies 0.82 eV below r²SCAN's, and its conduction-band bottom 0.44 eV above r²SCAN's, whose gap is 4.81 eV with the supercell's settings. The 4f electrons of Ho are held in the core, so any band edge, level or trapping that they would bring is left out. Unless it is said below, a deep level stays put while those edges move, so its depth changes by that edge's shift.", "The remaining notes are on the crystal's structure and ground state.", "Ho is calculated as trivalent, with its 4f electrons held in the core, so their moment and levels are left out. Its PAW file is pslibrary's, regenerated with an added f projector that was set by agreement with VASP.", "The gap in r²SCAN is usually too narrow, but the 4f levels that are left out, above all Pr's and Tb's, can really lie inside a wide gap, and make the real one narrower still."], "caution": "Some of these results are doubtful; see the notes after them.", "values": {"host_band_gap_eV": 6.07, "stable_charges": [0, -1], "further_charges_may_be_stable": true, "transition_levels": [{"charges": "0/-1", "above_valence_band_eV": 1.83, "below_conduction_band_eV": 4.24, "kind": "hole localised at the defect"}], "formation_energy_with_fermi_level_at_valence_band_top_eV": {"0": 1.27, "-1": 3.11}, "formation_energy_with_fermi_level_in_mid_gap_eV": 0.07, "growth_for_these_energies": {"favours_the_defect": "most", "chemical_potentials_from_elements_at_0_K_eV": {"Si": -6.86, "As": -2.78}, "in_equilibrium_with": ["O₂ gas at 1000 K and 1 bar", "solid Ho₂Si₂O₇ (structure by analogy)"]}, "unpaired_electrons": {"0": 1, "-1": 0}, "capture_of_a_carrier": {"charge_before": 0, "captures": "electron", "zero_phonon_line_eV": 4.24, "relaxation_energy_eV": 1.26, "mean_phonon_energy_meV": 64, "huang_rhys_factor": 19.6, "classical_barrier_to_nonradiative_capture_eV": 1.77, "emission_peak_if_radiative_eV": 2.98, "emission_width_at_300_K_eV": 0.73}}, "structure": {"origin_choice": 2, "cell": {"a": 7.027, "c": 6.264}, "sites": [["Ho", "4a", 0, 0.75, 0.125], ["As", "4b", 0, 0.25, 0.375], ["O", "16h", 0, 0.068, 0.1995]], "relaxed_in": "r²SCAN", "starting_structure": "a calculated one from the Materials Project"}, "ground_state": {"method": "r²SCAN", "program": "our DFT code", "energy_above_hull_meV_per_atom": 0, "magnetic_order_without_4f_moments": "none"}, "notes_on_the_results": {"notes": ["At the level (0/−1) the hole is localised on a single O (one with 2 Ho and 1 Si neighbours). Its energy is taken from the orbital that it empties, in the distorted cell with that orbital filled, since r²SCAN would spread it out, and moves with the valence-band top from r²SCAN to HSE06. It isn't known whether the defect can turn positive, since no starting structure put a second hole into the first one's distortion.", "At a charge of −1, it has 4 O at 1.64 Å, where As had 4 O at 1.69 Å. At a charge of 0 the defect has the localised hole. 76% of its orbital is on one O, with 13% in all on two more O nearby. The first O's bond to Si, of 1.63 Å, lengthens by 0.07 Å, and its 2 bonds to Ho, of 2.22 to 2.34 Å, lengthen by 0.20 Å.", "At a charge of 0 the defect can capture an electron from the conduction-band bottom, which frees 4.24 eV. The atoms then move, by 3.2 amu^½ Å in mass-weighted distance, and give 1.26 eV to phonons, so the emission peaks at 2.98 eV. Of that relaxation, 0.40 eV is the correction for the cell's size, mostly for the ions' polarisation beyond it. The motion and its forces are only those within the cell. By the forces that set off that motion, the phonons' mean energy is 64 meV, and so the Huang–Rhys factor is 20. That makes the band 0.67 eV wide at half its height in the cold, and 0.73 eV at 300 K. The two states' parabolas cross 1.8 eV up, which is the classical barrier to capture without light. Any error in HSE06's gap passes into these energies. Stiff modes rule the phonons' mean energy, so the Huang–Rhys factor is a lower bound. The electron is taken from its band's edge, though by this method it first traps itself in this crystal, by 0.77 eV, which would lower the zero-phonon line by as much. In our tests in GaN, this method's emission peaks were 0.15 to 0.9 eV too low.", "These further numbers aren't settled. A state at a charge of +1 isn't counted, since this method can't put a further, loosely held hole on the same footing as the trapped first one. If it is counted, then by r²SCAN's own states, at +1, 0 and −1, without the trapped one, (+1/0) lies 0.48 eV above the valence-band top.", "By this method a hole also traps itself in the perfect crystal, by 0.62 eV, so no more than the rest of its depth binds it to the defect.", "O₂ is taken as no richer than at 1000 K and 1 bar, and all else is at 0 K. With the Fermi level less than 2.97 eV below the conduction-band bottom its energy is below zero, so it would form until it had pushed the Fermi level back.", "Only the nearest neighbours are listed, so longer bonds may be left out. HSE06 often makes so wide a gap too narrow, by a few tenths of an eV or, in the widest, by over 2 eV, so levels may lie further from one edge or both than is given, and one just inside the true gap may be missed. The edges' error also passes into the formation energies of charged states, and of those with a shallow or localised carrier.", "The remaining notes are on the crystal's structure and ground state.", "Only estimates put some other structures of this formula higher, so one may still be lower. They rest partly on a stored DFT result in our DFT code's r²SCAN+rVV10, shifted by a fit to the scale of our DFT code's r²SCAN, and partly on a structure that a learned potential relaxed, and DFT didn't."]}, "run_times": {"this_property": ["Our DFT code, r²SCAN single point (12 atoms, 4×4×4 k-mesh): 6 s on 4 vCPUs (AMD EPYC).", "Our DFT code, HSE06 single point with band energies (12 atoms, 32 k-points, bands at 2 k-points): 26 s on 16 vCPUs (AMD EPYC).", "Our DFT code, r²SCAN single point with band energies (12 atoms, 5×5×5 k-mesh, bands at 4 k-points): 6 s on 4 vCPUs (AMD EPYC).", "Our DFT code, r²SCAN DFPT Γ-point phonons, permittivity and Born charges with their ground state (12 atoms, 4×4×4 k-mesh, 4×4×4 k-mesh for the field's response in a reduced basis, 8×8×8 k-mesh for the sum of the electric susceptibility): 3.0 min on 16 vCPUs (AMD EPYC).", "pydefect, finite-size charge corrections, 15 runs: 2 to 3 s each on 4 vCPUs (AMD EPYC), summing to 34 s.", "Its runs, timed or not, include those on the perfect crystal, and any on an element, but not those behind its hull of competing phases."]}}